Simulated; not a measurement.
{"formula": "CaPbO3", "space_group": "Pnma", "property": "Seebeck coefficient against doping and temperature", "of": {"carriers": "electrons"}, "method": {"name": "Boltzmann equation at a constant relaxation time, on r²SCAN's bands with spin–orbit coupling", "program": "The DFT code and BoltzTraP2 26.3.1", "known_error": "In our only tests with gaps over 1 eV in r²SCAN, on three oxides and TiCoSb, whose gaps reach 2.2 eV, it fell short of all 14 measured coefficients, typically by a third. Our checks add no k-points between the lines that a note describes, so a value can occasionally be off by several times what they show, above all where many bands cross near an edge, as in a supercell."}, "notes": ["Each mass is that of one parabolic band with as many electrons and the same conductivity or Seebeck coefficient.", "The values without an axis are for grains of all orientations side by side.", "While one sign of carrier conducts, the coefficient depends on how the relaxation time changes with energy, and not on its length. The second set of values has scattering in proportion to the density of states, which in doped crystals missed measurements by more, nearly always falling short, and sometimes had the wrong sign.", "The highest power factor is sought among the dopings of 10¹⁷ to 10²¹ per cm³ that give the coefficient the carriers' own sign, and leave the Fermi level within 0.5 eV of the gap.", "Doping only moves the Fermi level in the static crystal's bands, which is crude at 10²¹ per cm³. Phonon drag and polarons are left out, and whether the crystal can be so doped or so heated isn't calculated.", "The remaining notes are on the crystal's structure and ground state.", "A real form can lie above another if it is made at high pressure or temperature. DFT can also misrank two forms, as r²SCAN puts rutile above anatase, and hcp Co above bcc.", "The gap in r²SCAN is typically 20 to 30% too narrow, by our tests."], "values": {"net_doping_per_cm3": [1e+18, 1e+19, 1e+20, 1e+21], "seebeck_coefficient_microvolt_per_K": {"300 K": [-398, -208, -68, null], "600 K": [-491, -296, -124, null], "900 K": [-543, -350, -168, null]}, "seebeck_coefficient_with_scattering_by_density_of_states_microvolt_per_K": {"300 K": [-350, -164, -40, null], "600 K": [-439, -245, -82, null], "900 K": [-491, -296, -119, null]}, "seebeck_coefficient_by_axis_microvolt_per_K": {"a": {"300 K": [-399, -209, -68, null], "600 K": [-492, -297, -126, null], "900 K": [-545, -352, -170, null]}, "b": {"300 K": [-397, -207, null, null], "600 K": [-488, -293, -122, null], "900 K": [-538, -347, -165, null]}, "c": {"300 K": [-399, -209, -69, null], "600 K": [-492, -297, -126, null], "900 K": [-546, -352, -170, null]}}, "conductivity_over_relaxation_time_1e18_per_ohm_m_s": {"300 K": [0.057, 0.56, 5.2, null], "600 K": [0.054, 0.54, 5.0, null], "900 K": [0.052, 0.51, 4.9, null]}, "conductivity_over_relaxation_time_by_axis_1e18_per_ohm_m_s": {"a": {"300 K": [0.062, 0.61, 5.7, null], "600 K": [0.059, 0.59, 5.6, null], "900 K": [0.057, 0.56, 5.4, null]}, "b": {"300 K": [0.06, 0.59, 5.3, null], "600 K": [0.056, 0.55, 5.1, null], "900 K": [0.053, 0.52, 4.9, null]}, "c": {"300 K": [0.05, 0.49, 4.6, null], "600 K": [0.047, 0.47, 4.5, null], "900 K": [0.046, 0.45, 4.3, null]}}, "undoped_seebeck_coefficient_microvolt_per_K": {"600 K": -558, "900 K": -450}, "undoped_seebeck_coefficient_with_scattering_by_density_of_states_microvolt_per_K": {"600 K": -1010, "900 K": -677}, "undoped_seebeck_coefficient_by_axis_microvolt_per_K": {"a": {"600 K": -572, "900 K": -489}, "b": {"600 K": -450, "900 K": -343}, "c": {"600 K": -683, "900 K": -539}}, "undoped_conductivity_over_relaxation_time_1e18_per_ohm_m_s": {"600 K": 5.9e-05, "900 K": 0.006}, "undoped_conductivity_over_relaxation_time_by_axis_1e18_per_ohm_m_s": {"a": {"600 K": 6.4e-05, "900 K": 0.0064}, "b": {"600 K": 6.4e-05, "900 K": 0.0065}, "c": {"600 K": 4.9e-05, "900 K": 0.005}}, "undoped_carriers_of_each_sign_per_cm3": {"600 K": 860000000000000.0, "900 K": 9.7e+16}, "fermi_level_above_the_conduction_band_bottom_eV": {"300 K": [-0.05, 0.01, 0.15, null], "600 K": [-0.17, -0.04, 0.14, null], "900 K": [-0.3, -0.12, 0.11, null]}, "conductivity_mass_in_electron_masses": {"300 K": [0.49, 0.5, 0.54, null], "600 K": [0.52, 0.53, 0.56, null], "900 K": [0.55, 0.55, 0.58, null]}, "seebeck_mass_in_electron_masses": {"300 K": [0.48, 0.48, 0.5, null], "600 K": [0.49, 0.49, 0.51, null], "900 K": [0.51, 0.51, 0.52, null]}, "highest_power_factor_over_relaxation_time_1e10_W_per_m_K2_s": {"300 K": 2.8, "600 K": 7.8, "900 K": 14}, "doping_at_that_power_factor_per_cm3": {"300 K": 3e+19, "600 K": 9e+19, "900 K": 2e+20}, "seebeck_coefficient_at_that_power_factor_microvolt_per_K": {"300 K": -134, "600 K": -134, "900 K": -128}, "gap_of_these_bands_eV": 1.21}, "structure": {"cell": {"a": 5.91, "b": 8.172, "c": 5.664}, "sites": [["Ca", "4c", 0.0607, 0.25, 0.4819], ["Pb", "4a", 0, 0, 0], ["O", "4c", 0.4406, 0.25, 0.6267], ["O", "8d", 0.1953, 0.5666, 0.6904]], "relaxed_in": "r²SCAN", "starting_structure": "a calculated one from the Materials Project"}, "ground_state": {"method": "r²SCAN", "program": "dft", "energy_above_hull_meV_per_atom": 17, "magnetic_order": "none"}, "notes_on_the_results": {"notes": ["The bands have a gap of 1.21 eV, against a gap of 1.22 eV without spin–orbit coupling.", "Within 0.3 eV of their bottom, the conduction bands have minima at Γ (one valley).", "The sums count the calculated bands' states within 1.2 eV of the band edges, with BoltzTraP2's limit on the Fermi function's argument (fd._FD_XMAX) set to 60. For the second set, our script finds the mean squared velocity at each energy in bins of 0.005 meV, on up to eight randomly shifted k-meshes.", "BoltzTraP2 interpolated the bands from 484 k-points that symmetry leaves distinct, and misses further points near the edges by about 1 meV. The crystal's lattice planes lie up to 8.2 Å apart, so each k-point near a band edge was put on a line of 12 across the zone, at right angles to those planes. As a check, the sums were repeated with lines of half as many, and with a Fourier series that is smoother from one line to the next, each time with other random shifts. That changes the given tables of Seebeck coefficients and conductivities by 5% or less, with a coefficient's size taken as at least 86 μV/K and at most 500. Any that it changes by over 5%, or doesn't give, is null, as is an axis's coefficient wherever its conductivity is. So is any mass or power factor that rests on one, or itself changes by over 10%, or whose best doping isn't settled.", "The undoped values hang on the gap, and the coefficient above all on the assumption that electrons and holes have the same relaxation time. At 600 and 900 K they hold only for a perfect crystal, since a real one's defects can outnumber so few carriers. At 300 K so few carriers cross the gap that they aren't given.", "A Seebeck coefficient is also null where the Fermi level would lie over 0.5 eV beyond the gap, which wasn't calculated.", "The remaining notes are on the crystal's structure and ground state.", "The crystal lies 17 meV per atom above another structure of this formula, one from OQMD in space group R-3."]}, "run_times": {"this_property": ["r²SCAN+SOC single point with band energies, 3 runs (20 atoms, 36 k-points): from 22 s (bands at 34 k-points) to 54 s (bands at 97 k-points) on 16 vCPUs (AMD EPYC), summing to 99 s.", "r²SCAN+SOC single point with band energies, 2 runs (20 atoms, 36 k-points): 2.5 min (bands at 175 k-points) and 2.7 min (bands at 176 k-points) on 16 vCPUs (Intel Xeon).", "BoltzTraP2, band interpolation and Boltzmann transport, 3 runs (20 atoms, 20 bands): from 14 s to 19 s (both of those: 484 irreducible k-points) on 4 vCPUs (AMD EPYC), summing to 48 s.", "BoltzTraP2, band interpolation and search for valleys (20 atoms, 20 bands, 139 irreducible k-points): 3 s on 4 vCPUs (Intel Xeon).", "Together these used 1.9 vCPU-hours."]}}